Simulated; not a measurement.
{"formula": "BaBr2·2H2O", "space_group": "C2/c", "property": "refractive index and optical absorption", "method": {"name": "r²SCAN by independent particles, moved to HSE06's gap, without excitons, local fields, phonons or spin–orbit coupling", "program": "dft", "known_error": "In our tests on 54 crystals with direct gaps over 1.2 eV, it missed the refractive index measured below the gap by 3% on average, while Abbe numbers were about a quarter too high, and absorption near the edge was often only half the measured."}, "notes": ["The remaining notes are on the crystal's structure and ground state.", "The gap in r²SCAN is typically 20 to 30% too narrow, by our tests."], "caution": "Some of these results are doubtful; see the notes after them.", "values": {"refractive_index_at_long_wavelengths": 1.75, "electronic_permittivity": 3.05, "refractive_index_at_589_nm": 1.77, "refractive_index_at_589_nm_by_polarisation": {"along c": 1.76, "along b": 1.77, "perpendicular to the bc plane": 1.79}, "birefringence_at_long_wavelengths": 0.032, "birefringence_at_589_nm": 0.032, "abbe_number": 38, "onset_of_direct_absorption_at_1_per_μm_eV": 5.75, "onset_above_band_gap_eV": 0.04, "onset_of_direct_absorption_at_10_per_μm_eV": 6.56, "direct_absorption_at_589_nm_per_μm": 0, "efficiency_of_an_ideal_solar_cell_0.5_μm_thick_by_direct_absorption_percent": 0.0}, "measured": ["Measured: refractive index 1.7266 (monoclinic, anisotropic crystal).", "Measured: refractive index 1.7266 (monoclinic)."], "structure": {"cell": {"a": 10.496, "b": 7.165, "c": 8.381, "beta": 113.53}, "sites": [["Ba", "4e", 0, 0.1023, 0.25], ["O", "8f", 0.0073, 0.2387, 0.9408], ["H", "8f", 0.073, 0.3136, 0.6306], ["H", "8f", 0.0869, 0.3154, 0.95], ["Br", "8f", 0.2172, 0.4758, 0.3519]], "relaxed_in": "r²SCAN", "starting_structure": "a calculated one from the Materials Project"}, "ground_state": {"method": "r²SCAN", "program": "dft", "energy_above_hull_meV_per_atom": 0, "magnetic_order": "none"}, "notes_on_the_results": {"notes": ["Every transition is moved up by 0.56 eV, which makes the least direct gap 5.72 eV, as in HSE06. That is also its band gap.", "The transition across r²SCAN's least direct gap, at Γ, is allowed: its Kane energy 2|p|²/m is 3.35 eV, as a mean over polarisations. Another strong transition lies only 0.03 eV higher, and isn't counted.", "Some polarisation reaches 1 per μm at 5.73 eV, and at 6.08 eV all of them do, a spread of 0.36 eV. The first polarisation lies along b and the last perpendicular to the bc plane, 90° apart.", "Up to 13 eV, the mean ε₂, smoothed, has peaks of 5.7 at 8.0 eV and 3.3 at 10.9 eV.", "Spin–orbit coupling, which is left out, narrows the least direct gap by 0.17 eV, and may move the onsets by as much.", "The onsets share the error of HSE06's gap. In our tests on crystals other than halides to which it gave 4 to 6 eV, HSE06 missed 14 measured band gaps by 0.4 eV on average, nearly always too narrow, and 28 edges of absorption by as much, either way."]}, "run_times": {"this_property": ["HSE06 single point with band energies (18 atoms, 18 k-points, bands at 4 k-points): 11 s on 16 vCPUs (AMD EPYC).", "r²SCAN single point with independent-particle optics, 2 runs (18 atoms, 64 k-points): 14 s (1 k-point for the optics, 47 empty bands) and 6.2 min (70 empty bands) on 4 vCPUs (AMD EPYC).", "Together these used 29 vCPU-minutes."]}}